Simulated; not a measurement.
{"formula": "BiAlO3", "space_group": "R3m", "property": "vacancy", "of": {"defect": "Al vacancy", "charge": 0}, "method": {"name": "r²SCAN supercell, relaxed in a fixed cell", "program": "dft", "known_error": "In 25 pure metals the vacancy's energy was 0.3 eV from the measured one on average and up to 1.1 eV off, and five vacancies other than O's in compounds with a gap were 0.2 to 1.1 eV too low; no alloy or metallic compound was checked, and of magnetic compounds only two oxides, whose O vacancies were 0.3 and 0.9 eV too high."}, "notes": ["Only the neutral defect was calculated, though in a crystal with a gap a charged one may cost less.", "The values leave out spin–orbit coupling.", "The remaining notes are on the crystal's structure and ground state.", "A measured crystal that otherwise matches it is reported with a distortion to a lower symmetry, which the calculated one lacks.", "The measured crystal that matches it was made under high pressure, and may be only metastable at normal pressure.", "With spin–orbit coupling a gap in r²SCAN is usually too narrow, so it needn't be nearer the real one than the gap without."], "caution": "The crystal's structure or ground state is in some doubt; see the notes after the results.", "structure": {"cell": {"a": 5.375, "c": 6.728}, "sites": [["Bi", "3a", 0, 0, 0], ["Al", "3a", 0, 0, 0.4416], ["O", "9b", 0.161, 0.839, 0.2483]], "relaxed_in": "r²SCAN", "starting_structure": "a calculated one from the Open Quantum Materials Database"}, "values": {"formation_energy_with_its_atom_put_in_its_element_eV": null, "element_as": null, "change_of_net_moment_muB": null}, "ground_state": {"method": "r²SCAN", "program": "dft", "energy_above_hull_meV_per_atom": 57, "magnetic_order": "none"}, "notes_on_the_results": {"notes": ["Its energy isn't settled. The crystal itself has a lower form, into which the defect lets it relax. With the atom put back, the supercell of 80 atoms relaxes to 3 meV per atom under the crystal, or 0.22 eV in all. There O has moved furthest, by 0.20 Å, and to within 0.1 Å the space group is R3c. In a supercell of 80 atoms that repeats every 10.7 Å, the calculation gave 10.85 eV for the vacancy, against fcc Al (space group Fm-3m). The vacancy is set against the supercell relaxed without it, which lies 0.22 eV under the undistorted crystal. The cell's net moment changed by 1.00 μB. A lone vacancy's energy in this crystal may be very different, so nothing here counts as a value. A learned potential (PET-OMat) finds the crystal itself ready to distort, as DFT does, so DFT started from the undistorted crystal. There was no general search for other minima, and one may be lower. Six further starting structures for DFT had a new bond between two of the vacancy's anions, or one anion moved into the empty site. One of the second kind gave the lowest form. Its lead over the other forms may include the crystal's own gain.", "The remaining notes are on the crystal's structure and ground state.", "The crystal's relaxation began in space group Cm with 5 atoms in the primitive cell, and ended within 0.03 Å of the higher symmetry of space group R3m.", "Another structure of this formula, one built by analogy with a form of BiGaO₃, in space group Pcca, lies 10 meV per atom below the crystal.", "Without spin–orbit coupling, a wide gap in r²SCAN of an oxide of Bi is typically within about 10% of the measured edge of absorption."]}, "run_times": {"this_property": ["The learned potential PET-OMat, relaxations of a supercell with a vacancy (79 atoms, 1 defect position): 51 s on 16 vCPUs (AMD EPYC).", "r²SCAN relaxation in a fixed cell, 15 runs (9 k-points): from 43 s (79 atoms, 10 steps) to 2.5 min (79 atoms, spin-polarised, 8 steps) on 16 vCPUs, summing to 24 min.", "r²SCAN single point, 16 runs: from 20 s (79 atoms, 9 k-points, spin-polarised) to 89 s (79 atoms, 16 k-points, spin-polarised) on 16 vCPUs, summing to 14 min.", "r²SCAN single point, 2 runs (5 atoms): 6 s (144 k-points) and 12 s (256 k-points) on 4 vCPUs (Intel Xeon).", "Together these used 10 vCPU-hours.", "Its runs, timed or not, include those on the perfect crystal, but not any shared ones behind its element's energy."]}}